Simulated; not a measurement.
{"formula": "Ba7Sb3O2", "space_group": "I4/mmm", "property": "Bader charges", "method": {"name": "r²SCAN+rVV10, with Bader's analysis of the density", "program": "our DFT code", "known_error": "In our tests on over 100 crystals, our DFT code's and VASP's mean charges of an element differed by 0.01 e in the median, and by about 0.3 e at most, in perchlorates, where our DFT code's match a calculation with all the electrons."}, "notes": ["Sites are numbered by element in the order of the structure's list, and are given only where an element's atoms differ by 0.05 e or more.", "A Bader charge is not an oxidation state: in a salt it's usually smaller, and in an alloy it also counts how the atoms share the space.", "Our own script averages the atoms' charges, and gives any maximum of the density on a bond between two like atoms of a non-metal or metalloid to those atoms.", "Electrons between the atoms, as in an electride, count as an atom's unless the density has a maximum there.", "The values leave out spin–orbit coupling."], "values": {"mean_charges_e": {"Ba": 1.26, "Sb": -1.94, "O": -1.49}, "charges_of_unlike_sites_e": {"Ba1": 1.21, "Ba2": 1.31, "Ba3": 1.24}, "mean_basin_volumes_Å3": {"Ba": 29.0, "Sb": 57.0, "O": 16.2}}, "structure": {"cell": {"a": 5.317, "c": 28.766}, "sites": [["Ba", "2a", 0, 0, 0], ["Ba", "4e", 0, 0, 0.2005], ["Ba", "8g", 0, 0.5, 0.0954], ["Sb", "2b", 0, 0, 0.5], ["Sb", "4e", 0, 0, 0.3214], ["O", "4e", 0, 0, 0.0945]], "relaxed_in": "r²SCAN+rVV10", "starting_structure": "a calculated one from the Alexandria database"}, "ground_state": {"method": "r²SCAN+rVV10", "program": "our DFT code", "energy_above_hull_meV_per_atom": 17, "magnetic_order": "none"}, "run_times": {"this_property": ["Our DFT code, r²SCAN+rVV10 single point with Bader charges (12 atoms, 256 k-points): 16 s on 16 vCPUs (AMD EPYC)."]}}